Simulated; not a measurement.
{"subject": "A step of wet etching: the Al–N bond of [Al(OH)₃–NH₂]⁻, attacked in water by H₃O⁺ (hydrolysis), with 3 further water molecules", "context": "The cluster is a free molecule that stands for one site of AlN in an alkali, with no lattice to hold it. A metal starts with at most four neighbours here, fewer than it has in many solids, and so may react far more easily than its film. Its levels include its uptake of water, which is taken to be fast, so they aren't like for like with a nonmetal's. It can take up only the case's own few waters, which it shares with any second metal, so it may still have too few. The etchant is met in acid baths. Clusters and etchants are crossed systematically, so this needn't be a workable etch, and one step's rate isn't a film's etch rate.", "cluster_smiles": "[OH][Al-:1]([OH])([OH])[NH2:2]", "etchant_smiles": "[OH3+:3]", "numbered_atoms": "1 is the centre, 2 leaves it, and 3 or an atom like it attacks. Protons on N, O, S and halogens are free to move, so the names are of the starting forms.", "total_charge": 0, "method": {"search": "A learned potential (OrbMol-v2), with a correction for the solvent that we fitted to DFT, searched at random for the complexes, intermediates and saddles, with protons passing directly or by way of the other molecules. It kept only paths on which the named etchant breaks the named bond, though a water may bind the centre too, and which leave the cluster's other bonds whole. So an attack by another of the molecules, on another bond or on a capping group may be faster. Most of that search ran on a quicker network that we taught to copy the potential, which then refined the lowest. A second search tried more of the waters on each metal, and other ways of sharing them and their protons, at the minima and saddles of the likelier paths, and a third did so again at those that then seemed to decide the barrier. DFT converged those that seemed clearly lower, and ωB97M-V chose among them. B3LYP-D4 binds each of a metal's ligands about 10 kJ/mol more weakly than ωB97M-V. That, and its liking for H₃O⁺, were then allowed for in choosing those forms, the paths and the side wells. All structures are closed shells, so no path by way of radicals, or of the solid's own electrons and holes, was searched.", "structures_and_vibrations": "B3LYP-D4 in PySCF, in a C-PCM continuum of water with SMD's radii (but at least 2 Å for metals), then converged the lowest candidates, followed each saddle downhill to both its ends by relaxations in short steps, and gave the vibrations, by differences of its forces. Its basis is def2-SVP on H to F, and def2-TZVP on heavier atoms without the main groups' f functions, with diffuse functions on N, chalcogens and halogens. Every structure, vibration and energy here is from DFT or beyond. ", "energies": "Final energies are single points by PySCF, in the def2-TZVPD basis with density fitting, in SMD's continuum of water at 25 °C, with SMD18's radii for Br and I and at least 2 Å for each metal. Elements past Kr have def2's scalar-relativistic core potentials, and there is no other relativity, no spin–orbit coupling and no counterpoise correction. The second continuum is C-PCM, with 1.2 times the van der Waals radii (1.32 Å for H, and at least 2.4 Å for metals) and no surface tensions. The values in a vacuum are on the same structures. There most ions with two or more negative charges don't bind their last electrons, which only the basis holds in. CCSD(T) is a composite estimate of its basis limit in a vacuum, with ωB97M-V's solvation energy added: Hartree–Fock in quadruple zeta, MP2's correlation extrapolated from triple and quadruple zeta (both by PySCF), and Psi4's DLPNO-CCSD(T) less its local MP2 in triple zeta, with its normal cut-offs, but for a tight one on pairs and looser ones on triples. The bases are jun-cc-pV(n+d)Z for H, B to F and Al to Cl, cc-pwCVnZ for the d block, and aug-cc-pwCVnZ less its highest diffuse shell for the heavier p block, with core potentials from Cu on. The d block's outer cores and the heavier p block's d shells are correlated, and other cores are frozen. On 14 small reactions of ours, the local approximation was 0.014 eV (0.6% of their mean size) from canonical CCSD(T) on average, and at most 0.04 eV (3%), and bound every complex a little too weakly.", "charges_and_bond_orders": "Charges, Wiberg's bond orders (both in intrinsic atomic orbitals) and frontier levels are ωB97M-V's in SMD. Atoms are numbered by their lines in that point's own structure, and angles are in degrees.", "free_energies": "A free energy adds to each method's energy the zero-point and thermal terms of a rigid rotor and harmonic oscillator, with Grimme's free-rotor entropy for soft modes, at 1 mol/L. Each state is the lowest arrangement that was found for it, with no symmetry number or entropy of conformers, so values are for one bond. Changes of conformer and of hydrogen bonds, the moves of protons away from an intermediate's centre or within the reactants' and products' complexes, and a metal's uptake of water are all taken to be fast.", "barriers_and_rates": "The barrier is the largest rise in free energy along the path, from the separate reactants, their complex, or any intermediate that is reached before that rise's top. B3LYP-D4, with estimated thermal terms, judges which minima off the path are so reached. But where such a minimum seemed deep enough to raise the barrier, and its way in lay within about 30 kJ/mol of that top, ωB97M-V at 25 °C settles it for all methods. Every method's barrier is along the path that is lowest by ωB97M-V, which needn't be its own lowest. Rates are Eyring's, with no tunnelling or recrossing. The continuum is that of pure water at 25 °C at every temperature, which is a rough stand-in for a hot or concentrated bath, and its own entropy is counted in the energy. Bringing molecules together costs a gas's entropy here, so a barrier from the separate reactants probably grows too fast with temperature, by roughly 15 kJ/mol in 100 K, and these rates give no reliable activation energy."}, "known_errors": "These calculations missed their check against measurements, in every method. On 31 measured rates of molecules in water, ωB97M-V's barriers are 13 kJ/mol (17%) off on average, which is over a hundredfold in rate. It orders 49 of 53 clearly different pairs of molecules' rates rightly, but its differences are about as far off as the measured ones are large. Against 19 etch rates of Si, Ge and their compounds, each taken as one site's barrier, it's 27 kJ/mol (30%) off, and orders only 16 of 21 clear pairs rightly, so it doesn't predict selectivities. Its 22 activation energies are 30 kJ/mol (51%) too low on average. No molecule tested an oxidation, fluoride's attack on Si, or any bond of Si or Ge but Si–O, and nothing tested HfO₂, ZrO₂, a low-k film or any III–V compound but AlN. For metals, ωB97M-V's barriers are 15 kJ/mol (29%) too low on average for eight exchanges on dissolved Al and Ga. Against nine etch rates of metals' oxides they are 44 (54%) too low, and order only 8 of 14 clear pairs rightly. Water's own path also runs in such a bath, so a barrier above water's doesn't mean that this etchant slows the step. In our own tests, three new searches in place of the one, with an earlier and less thorough way of following them up, moved 102 barriers by 4 kJ/mol (6%) on average, 13 of them by over 10, and by at most 26. Converging and vibrating the structures again in a triple-zeta basis on every atom moved 21 smaller cases' barriers by 1.2 kJ/mol (1.4%) on average, and by at most 4. The forces leave out the grid's response. Adding it, on a finer grid, moved 34 structures' free energies by 0.3 kJ/mol on average (0.4% of a typical barrier), and by at most 3.", "separate_reactants": {"about": "The zero of every level is the cluster alone at 1 mol/L, and the etchant together with its waters at 1 mol/L, each in the continuum. Its metal has taken up no more water there, so the other levels include any that it then binds.", "cluster": {"centre": "Al2", "centre's_charge": 1.45, "centre's_neighbours": [{"atoms": "Al2–N1", "group": "NH₂, which leaves", "length_ang": 1.832, "bond_order": 0.68, "charge": -1.14, "hydrogen_bonds_accepted": 0}, {"atoms": "Al2–O3", "group": "OH", "length_ang": 1.779, "bond_order": 0.58, "charge": -1.02, "hydrogen_bonds_accepted": 0, "angle_from_the_leaving_atom": 110}, {"atoms": "Al2–O4", "group": "OH", "length_ang": 1.782, "bond_order": 0.59, "charge": -1.02, "hydrogen_bonds_accepted": 0, "angle_from_the_leaving_atom": 108}, {"atoms": "Al2–O5", "group": "OH", "length_ang": 1.781, "bond_order": 0.58, "charge": -1.02, "hydrogen_bonds_accepted": 0, "angle_from_the_leaving_atom": 118}], "highest_filled_eV": -8.78, "lowest_empty_eV": 0.698}, "etchant_with_its_waters": {"molecules": "H₃O⁺ + 3 H₂O", "highest_filled_eV": -12.24, "imaginary_modes_counted_as_real_per_cm": ["30i"]}}, "mechanism": "hydrolysis, in which the metal's uptake of water isn't counted as a step of its own", "lowest_path_found": [{"point": "the reactants' complex", "molecules": "AlH₈NO₄ + 3 H₂O", "free_energy_at_25_C_kJ_per_mol": {"ωB97M-V": -105.7, "PBE0-D3(BJ)": -106.0, "r²SCAN-D4": -113.9, "LC-ωPBE-D3(BJ)": -104.7, "CCSD(T)": -105.4, "ωB97M-V in C-PCM": -123.2}, "energy_without_thermal_terms_by_ωB97M-V_kJ_per_mol": -191.1, "centre": "Al2", "centre's_charge": 1.47, "centre's_neighbours": [{"atoms": "Al2–N5", "group": "NH₃, which leaves", "length_ang": 2.048, "bond_order": 0.34, "charge": -0.8, "hydrogen_bonds_accepted": 0}, {"atoms": "Al2–O1", "group": "OH", "length_ang": 1.792, "bond_order": 0.55, "charge": -0.95, "hydrogen_bonds_accepted": 1, "angle_from_the_leaving_atom": 88}, {"atoms": "Al2–O3", "group": "OH", "length_ang": 1.776, "bond_order": 0.62, "charge": -1.0, "hydrogen_bonds_accepted": 0, "angle_from_the_leaving_atom": 90}, {"atoms": "Al2–O4", "group": "OH", "length_ang": 1.796, "bond_order": 0.55, "charge": -0.95, "hydrogen_bonds_accepted": 1, "angle_from_the_leaving_atom": 93}, {"atoms": "Al2–O8", "group": "OH₂", "length_ang": 2.025, "bond_order": 0.32, "charge": -0.72, "hydrogen_bonds_accepted": 0, "angle_from_the_leaving_atom": 177}]}, {"point": "saddle 1", "what": "Between the two ends of its descents, Al2–N5 breaks.", "unstable_mode_per_cm": "137i", "that_mode_mostly_changes": ["Al2–N5"], "free_energy_at_25_C_kJ_per_mol": {"ωB97M-V": -76.6, "PBE0-D3(BJ)": -79.5, "r²SCAN-D4": -84.4, "LC-ωPBE-D3(BJ)": -73.6, "CCSD(T)": -75.0, "ωB97M-V in C-PCM": -98.6}, "energy_without_thermal_terms_by_ωB97M-V_kJ_per_mol": -145.7, "centre": "Al2", "centre's_charge": 1.52, "centre's_neighbours": [{"atoms": "Al2–N5", "group": "NH₃, which leaves", "length_ang": 3.046, "bond_order": 0.1, "charge": -0.84, "hydrogen_bonds_accepted": 1}, {"atoms": "Al2–O1", "group": "OH", "length_ang": 1.76, "bond_order": 0.59, "charge": -0.95, "hydrogen_bonds_accepted": 1, "angle_from_the_leaving_atom": 71}, {"atoms": "Al2–O3", "group": "OH", "length_ang": 1.759, "bond_order": 0.59, "charge": -0.94, "hydrogen_bonds_accepted": 1, "angle_from_the_leaving_atom": 81}, {"atoms": "Al2–O4", "group": "OH", "length_ang": 1.744, "bond_order": 0.65, "charge": -0.99, "hydrogen_bonds_accepted": 0, "angle_from_the_leaving_atom": 83}, {"atoms": "Al2–O8", "group": "OH₂", "length_ang": 1.866, "bond_order": 0.4, "charge": -0.74, "hydrogen_bonds_accepted": 0, "angle_from_the_leaving_atom": 169}]}, {"point": "the products' complex", "molecules": "AlH₄O₄⁻ + NH₄⁺ + 3 H₂O", "free_energy_at_25_C_kJ_per_mol": {"ωB97M-V": -119.6, "PBE0-D3(BJ)": -126.6, "r²SCAN-D4": -129.0, "LC-ωPBE-D3(BJ)": -119.4, "CCSD(T)": -119.1, "ωB97M-V in C-PCM": -143.3}, "energy_without_thermal_terms_by_ωB97M-V_kJ_per_mol": -196.3, "centre": "Al2", "centre's_charge": 1.52, "centre's_neighbours": [{"atoms": "Al2–N5", "group": "NH₄, which leaves", "length_ang": 3.818, "bond_order": 0, "charge": -0.62, "hydrogen_bonds_accepted": 0}, {"atoms": "Al2–O1", "group": "OH", "length_ang": 1.761, "bond_order": 0.64, "charge": -1.0, "hydrogen_bonds_accepted": 0}, {"atoms": "Al2–O3", "group": "OH", "length_ang": 1.773, "bond_order": 0.57, "charge": -0.95, "hydrogen_bonds_accepted": 1}, {"atoms": "Al2–O4", "group": "OH", "length_ang": 1.774, "bond_order": 0.56, "charge": -0.95, "hydrogen_bonds_accepted": 1}, {"atoms": "Al2–O8", "group": "OH", "length_ang": 1.776, "bond_order": 0.57, "charge": -0.95, "hydrogen_bonds_accepted": 1}]}], "barrier": {"at_25_C_kJ_per_mol": {"ωB97M-V": 29.1, "PBE0-D3(BJ)": 26.5, "r²SCAN-D4": 29.5, "LC-ωPBE-D3(BJ)": 31.1, "CCSD(T)": 30.5, "ωB97M-V in C-PCM": 24.6}, "range_over_the_methods_kJ_per_mol": 6.5, "that_range_as_percent_of_ωB97M-V's_barrier": 22, "by_ωB97M-V_it_runs": "from the reactants' complex to saddle 1", "its_parts_by_ωB97M-V_kJ_per_mol": {"energy_in_a_vacuum": 12.7, "the_continuum": 32.6, "zero_point_energy": -11.5, "thermal_enthalpy": 2.3, "minus_T_times_entropy": -7.1}, "the_same_rise_by_the_structures'_B3LYP-D4_kJ_per_mol": 25.3}, "rates": [{"celsius": 25, "barrier_by_ωB97M-V_kJ_per_mol": 29.1, "log10_of_the_rate_per_second_with_1_mol_per_L_of_etchant": {"ωB97M-V": 7.7, "PBE0-D3(BJ)": 8.2, "r²SCAN-D4": 7.6, "LC-ωPBE-D3(BJ)": 7.3, "CCSD(T)": 7.5, "ωB97M-V in C-PCM": 8.5}}, {"celsius": 80, "barrier_by_ωB97M-V_kJ_per_mol": 28.1, "log10_of_the_rate_per_second_with_1_mol_per_L_of_etchant": {"ωB97M-V": 8.7, "PBE0-D3(BJ)": 9.1, "r²SCAN-D4": 8.6, "LC-ωPBE-D3(BJ)": 8.4, "CCSD(T)": 8.5, "ωB97M-V in C-PCM": 9.4}}, {"celsius": 160, "barrier_by_ωB97M-V_kJ_per_mol": 26.9, "log10_of_the_rate_per_second_with_1_mol_per_L_of_etchant": {"ωB97M-V": 9.7, "PBE0-D3(BJ)": 10.0, "r²SCAN-D4": 9.7, "LC-ωPBE-D3(BJ)": 9.5, "CCSD(T)": 9.5, "ωB97M-V in C-PCM": 10.3}}], "net_reaction": {"about": "That bond's reaction with the neutral reagent, between separate molecules in the continuum with no explicit water, each at 1 mol/L but for water, which is pure. Against eight measured equilibria, ωB97M-V's net reactions are 28 kJ/mol (109%) too favourable for the four in which HF replaces a borate's OH, and 6 (47%) off on average for the rest.", "smiles": "O + [NH2][Al-]([OH])([OH])[OH] >> N + [OH][Al-]([OH])([OH])[OH]", "free_energy_at_25_C_kJ_per_mol": {"ωB97M-V": -74.6, "PBE0-D3(BJ)": -73.1, "r²SCAN-D4": -76.9, "LC-ωPBE-D3(BJ)": -74.1, "CCSD(T)": -74.1, "ωB97M-V in C-PCM": -75.5}, "energy_without_thermal_terms_by_ωB97M-V_kJ_per_mol": -66.5}, "starts_in_the_search": 10135, "series": ["[M(OH)₃–NH₂]⁻, in which what changes is the element M", "[Al(OH)₃–NH₂]⁻ with each etchant"], "structures_ang": {"the separate cluster": ["N -0.769 0.861 0.921", "Al 0.223 -0.254 -0.141", "O -0.283 -1.943 0.098", "O 0.084 0.302 -1.828", "O 1.969 -0.392 0.179", "H -0.775 1.870 0.774", "H -0.891 0.688 1.918", "H -1.234 -2.110 0.071", "H -0.803 0.553 -2.120", "H 2.479 0.426 0.128"], "the reactants' complex": ["O 0.393 1.454 0.315", "Al -1.104 0.477 0.189", "O -2.671 1.078 0.769", "O -0.994 -1.176 -0.506", "N -1.452 1.351 -1.630", "O 1.741 -1.358 2.052", "O 1.634 -1.827 -0.607", "O -0.689 -0.311 2.008", "O 2.306 0.765 -1.432", "H 0.855 1.437 1.163", "H -2.890 0.916 1.695", "H -1.320 -1.288 -1.409", "H -1.554 2.367 -1.541", "H -0.689 1.196 -2.296", "H 1.835 -2.191 2.538", "H 1.803 -1.603 1.088", "H -2.307 1.016 -2.084", "H 0.652 -1.661 -0.606", "H 1.996 -0.992 -0.982", "H 0.215 -0.745 2.090", "H -1.332 -0.962 2.329", "H 1.992 0.976 -2.324", "H 1.581 1.079 -0.819"], "saddle 1": ["O -1.270 0.766 -0.121", "Al 0.347 0.971 0.542", "O 1.174 -0.463 1.136", "O 0.682 2.363 1.538", "N -1.546 0.236 2.811", "O -1.650 -0.619 -2.380", "O 1.064 -0.666 -2.672", "O 1.247 1.281 -1.063", "O 1.826 -2.357 -0.668", "H -1.854 0.500 0.609", "H 0.869 -0.840 1.972", "H 0.212 3.184 1.340", "H -1.983 -0.678 2.956", "H -2.237 0.934 3.096", "H 2.149 1.639 -1.031", "H -0.785 0.298 3.492", "H -2.125 -0.051 -3.004", "H 0.074 -0.719 -2.698", "H -1.570 -0.083 -1.541", "H 1.337 -1.387 -2.048", "H 1.225 0.516 -1.770", "H 1.243 -3.119 -0.537", "H 1.570 -1.706 0.042"], "the products' complex": ["O 0.257 3.496 1.550", "Al 0.057 1.866 0.915", "O 1.620 1.048 1.083", "O -1.145 0.886 1.777", "N -1.041 -0.684 -1.706", "O -1.279 -1.649 0.965", "O 1.618 -1.700 -2.102", "O -0.561 1.846 -0.750", "O 1.524 -1.618 0.614", "H -0.483 4.108 1.439", "H 2.397 1.483 0.706", "H -1.129 0.933 2.742", "H -0.141 -1.086 -2.039", "H -1.757 -0.756 -2.434", "H -0.886 0.324 -1.425", "H -1.333 -1.202 -0.856", "H -1.889 -2.175 1.502", "H 1.662 -1.736 -1.109", "H -1.294 -0.721 1.342", "H 1.715 -2.619 -2.394", "H -0.099 2.398 -1.395", "H 1.611 -0.643 0.792", "H 0.575 -1.797 0.787"]}, "run_times": ["search by a learned potential (OrbMol-v2) plus a model of solvation, 5 runs (13 to 23 atoms): 116 to 923 s each on 16 vCPUs (AMD EPYC, Intel Xeon).", "convergence of saddles, with the descents to their ends, by B3LYP-D4 in C-PCM water, in PySCF (23 atoms): 371 s on 8 vCPUs (AMD EPYC).", "relaxation of the lowest candidates by B3LYP-D4 in C-PCM water, in PySCF, 2 runs (23 atoms): 234 to 235 s each on 8 vCPUs (AMD EPYC).", "vibrations by B3LYP-D4 in C-PCM water, in PySCF, 3 runs (23 atoms): 419 to 478 s each on 16 vCPUs (AMD EPYC, Intel Xeon).", "def2-TZVPD single points in PySCF, in four functionals in SMD water, and in ωB97M-V also in C-PCM and a vacuum, 8 runs (3 to 23 atoms): 14 to 666 s each on 4 vCPUs (AMD EPYC).", "search by a learned potential (OrbMol-v2) plus a model of solvation, 4 runs (3 to 10 atoms): 10 to 176 s each on 4 vCPUs (AMD EPYC).", "relaxation of the lowest candidates by B3LYP-D4 in C-PCM water, in PySCF, 5 runs (3 to 13 atoms): 17 to 140 s each on 4 vCPUs (AMD EPYC, Intel Xeon).", "vibrations by B3LYP-D4 in C-PCM water, in PySCF, 5 runs (3 to 13 atoms): 7 to 149 s each on 4 vCPUs (AMD EPYC, Intel Xeon)."]}